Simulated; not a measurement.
{"formula": "CdCr2S4", "space_group": "Fd-3m", "property": "relaxed structure and ground state", "method": {"name": "HSEsol", "program": "dft", "in_general": "The crystal is relaxed with density functional theory in a plane-wave PAW code, using HSEsol, a hybrid of PBEsol with a quarter of exact exchange at short range, with spin. DFT starts from a learned potential's guess (PET-MAD or PET-OMat) where that lies near the starting structure, and from the starting structure too where the guess goes far. A few collinear magnetic orders are tried wherever a moment survives, and the relaxation keeps the starting symmetry unless such an order lowers it. All this is at 0 K, for perfectly ordered crystals, without zero-point energy, spin–orbit coupling, a Hubbard U or long-range dispersion forces. Here r²SCAN relaxes each crystal first and searches its magnetic orders. HSEsol then relaxes it again on a coarser k-mesh, and its energy is corrected to the usual mesh by the change that r²SCAN shows between the two. In HSE06, where we tested it, that leaves an error of about 2 meV per atom in an insulator, and up to 20 in a metal. Where both functionals give a crystal no moments and a gap of over 0.15 eV, and r²SCAN shows that the coarser mesh displaces its structure, that is corrected in the same way.", "caveats": ["HSEsol keeps HSE06's screening length, which HSE06's authors chose partly by its agreement with 13 solids' measured band gaps, and this crystal may have been among them."]}, "caution": "Some of these results are doubtful; see the notes after them.", "values": {"volume_Å3_per_atom": 18.82, "density_g_per_cm3": 4.34, "formation_energy_eV_per_atom": -1.03, "band_gap_eV": 1.79, "least_direct_gap_eV": 1.92, "magnetic_order": "ferromagnetic", "net_spin_moment_μB_per_formula_unit": 6.0, "largest_atomic_spin_moment_μB": 2.84}, "structure": {"origin_choice": 2, "cell": {"a": 10.176}, "sites": [["Cd", "8a", 0.125, 0.125, 0.125], ["Cr", "16d", 0.5, 0.5, 0.5], ["S", "32e", 0.2653, 0.2653, 0.2653]], "relaxed_in": "HSEsol", "starting_structure": "a measured one from the Crystallography Open Database", "before_relaxation": {"space_group": "Fd-3m", "origin_choice": 2, "cell": {"a": 10.217}, "sites": [["Cd", "8a", 0.125, 0.125, 0.125], ["Cr", "16d", 0.5, 0.5, 0.5], ["S", "32e", 0.2643, 0.2643, 0.2643]]}}, "measured": ["Measured at an unlisted temperature: a = 10.217 Å (Physik (Berlin) 180, 244, 1992; COD 1541138). The relaxed volume is 1.2% smaller. In the measured cell, the relaxed fractional coordinates put every atom within 0.02 Å of its measured place."], "notes_on_the_results": {"notes": ["Relaxed CdCr₂S₄: space group Fd-3m, 14 atoms in the primitive cell, 18.82 Å³ per atom, 4.34 g/cm³", "Neighbours: Cd has 4 S at 2.47 Å [CdS₄ tetrahedron]. Cr has 6 S at 2.40 Å [CrS₆ octahedron, angles 82 to 98°]. S has 3 Cr at 2.40 Å and 1 Cd at 2.47 Å. The shortest Cr–Cr distance is 3.60 Å.", "Formation energy: −1.030 eV per atom, from hcp Cd (space group P6_3/mmc), antiferromagnetic bcc Cr (space group Im-3m) and orthorhombic S₈ (space group Fddd).", "Magnetism: ferromagnetic, with a net moment of 6.00 μB per formula unit (μ₀M = 0.531 T). The moments within atomic spheres, whose radii are about 0.4 of each atom's shortest bond and so grow with it, are Cr 2.84, S −0.09 μB. r²SCAN searched the magnetic orders from six collinear starts, and its best with opposed spins was then relaxed in HSEsol too. In HSEsol that lies 14.0 meV per Cr above parallel spins. In r²SCAN itself, the best order with opposed spins lies 12.9 meV per Cr above parallel spins.", "r²SCAN had relaxed the crystal to 19.42 Å³ per atom.", "In our tests HSE06 gave gaps of over 1 eV to several magnetic chalcogenides of V to Ni that may really be metals. So this one's gap may be false too, and its energy and structure are less sure than usual.", "Band gap (HSEsol): 1.79 eV, from the top of the valence bands at Γ in the majority spin to the bottom of the conduction bands at Γ in the other. The least direct gap within one spin is 1.92 eV, at Γ. On this structure r²SCAN's gap is 1.20 eV, from a point near k = (0.44, 0.33, 0) to Γ, and its least direct gap within one spin is 1.33 eV. Here k is in the reciprocal axes of the conventional cell."], "on_the_method": {"caveats": ["In our tests HSE06 gave gaps of over 1 eV to several magnetic chalcogenides of V to Ni that may really be metals. So this one's gap may be false too, and its energy and structure are less sure than usual."]}}, "run_times": {"this_calculation": ["r²SCAN single point, 13 runs: from 3 s (14 atoms, 3×3×3 k-mesh, light settings) to 53 s (14 atoms, 6×6×6 k-mesh, spin-polarised) on 4 vCPUs, summing to 5.0 min.", "r²SCAN single point, 2 runs (28 atoms, 108 k-points, spin-polarised): 20 s to 1.8 min each on 16 vCPUs.", "r²SCAN relaxation, 2 runs (spin-polarised): 21 s (14 atoms, 4×4×4 k-mesh, 5 steps) and 78 s (28 atoms, 25 k-points, 4 steps) on 16 vCPUs (Intel Xeon).", "HSEsol single point, 4 runs (spin-polarised): from 47 s (14 atoms, 32 k-points) to 8.0 min (28 atoms, 16 k-points) on 16 vCPUs, summing to 14 min.", "PBEsol+U single point, 2 runs (spin-polarised): 9 s (14 atoms, 2×2×2 k-mesh) and 18 s (28 atoms, 4 k-points) on 4 vCPUs (AMD EPYC).", "HSEsol relaxation, 2 runs (spin-polarised, 4 steps): 1.8 min (14 atoms, 32 k-points) and 9.3 min (28 atoms, 16 k-points) on 16 vCPUs (AMD EPYC).", "r²SCAN single point with band energies (14 atoms, 6×6×6 k-mesh, bands at 21 k-points, spin-polarised): 19 s on 16 vCPUs (Intel Xeon).", "r²SCAN single point with band energies (14 atoms, 6×6×6 k-mesh, bands at 9 k-points, spin-polarised): 26 s on 4 vCPUs (AMD EPYC).", "HSEsol single point with band energies (14 atoms, 3×3×3 k-mesh, bands at 3 k-points, spin-polarised): 49 s on 16 vCPUs (AMD EPYC).", "Together these used 8.4 vCPU-hours."]}}